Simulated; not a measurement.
{"formula": "CdReO4F", "space_group": "C2/m", "property": "electric field gradients and quadrupole couplings", "method": {"name": "r²SCAN", "program": "dft", "known_error": "In our tests on 74 crystals, 83 quadrupole couplings of various elements lay typically 10% from the measured ones, and within 25% four times in five, though small ones can be far off."}, "notes": ["The gradients are for atoms at rest. Vzz is the tensor's principal value of largest size. A coupling is the size of eQVzz/h, for the isotope's tabulated quadrupole moment Q (Stone, IAEA, INDC(NDS)-0833, 2021). A site's number counts its element's sites in the structure's order. The gradients are calculated with harder PAW data than usual, which can change the gradients at elements other than Re by about a tenth.", "Spin–orbit coupling is left out, which can move the gradients at and beside Re. In our tests it moved some heavy elements' by next to nothing, and Bi's in Bi₂Se₃ by over half.", "The remaining notes are on the crystal's structure and ground state.", "The gap in r²SCAN is typically 20 to 30% too narrow, by our tests."], "values": {"sites": {"Cd": {"Vzz_1e21_V_per_m2": -6.08, "asymmetry": 0.44}, "Re": {"Vzz_1e21_V_per_m2": 8.99, "asymmetry": 0.02, "Vzz_axis": "at 15° to its shortest bond (to O)", "isotope": "187Re", "quadrupole_coupling_size_MHz": 422, "highest_NQR_line_MHz": 127}, "O1": {"Vzz_1e21_V_per_m2": 3.66, "asymmetry": 0.01, "isotope": "17O", "quadrupole_coupling_size_MHz": 2.27, "highest_NQR_line_MHz": 0.68}, "O2": {"Vzz_1e21_V_per_m2": 4.59, "asymmetry": 0.18, "isotope": "17O", "quadrupole_coupling_size_MHz": 2.84, "highest_NQR_line_MHz": 0.847}, "O3": {"Vzz_1e21_V_per_m2": 4.01, "asymmetry": 0.21, "isotope": "17O", "quadrupole_coupling_size_MHz": 2.48, "highest_NQR_line_MHz": 0.739}, "F": {"Vzz_1e21_V_per_m2": -6.52, "asymmetry": 0.55}}}, "structure": {"cell": {"a": 8.977, "b": 7.446, "c": 7.389, "beta": 109.11}, "sites": [["Cd", "4i", 0.1815, 0, 0.156], ["Re", "4i", 0.3552, 0, 0.7245], ["O", "4i", 0.2332, 0, 0.4891], ["O", "4i", 0.4508, 0, 0.2704], ["O", "8j", 0.173, 0.3096, 0.1573], ["F", "4i", 0.0632, 0, 0.8494]], "relaxed_in": "r²SCAN", "starting_structure": "a calculated one from the Alexandria database"}, "ground_state": {"method": "r²SCAN", "program": "dft", "energy_above_hull_meV_per_atom": 53, "magnetic_order": "none"}, "notes_on_the_results": {"notes": ["By Löwdin's projections, Re's d orbitals hold 4.56 electrons, and dxy + dx²−y² − (dxz + dyz)/2 − dz² is +0.03, with z along the axis of Vzz. These counts move charge from anions to cations, so they compare only between sites with like neighbours, and to about 0.03 electron. A positive imbalance makes Vzz more positive, but uneven p orbitals, which aren't counted, often outweigh it."]}, "run_times": {"this_property": ["r²SCAN single point with electric field gradients (14 atoms, 192 k-points, 800 eV cutoff): 32 s on 16 vCPUs (Intel Xeon).", "r²SCAN single point (14 atoms, 192 k-points): 11 s on 16 vCPUs (Intel Xeon).", "Together these used 11 vCPU-minutes."]}}